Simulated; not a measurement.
{"formula": "Fe5Ga2Si", "space_group": "I4/mmm", "property": "relaxed structure and formation energy", "method": {"name": "r²SCAN", "program": "dft", "known_error": "On magnetic metals in our tests, it missed measured formation enthalpies by 0.08 eV per atom and volumes by 2% on average. Its competing phases and elements may have used one too. Put on one zero, their energies agreed within 0.13 meV per atom in nine of ten, but about one magnetic run in fifty ended in another state."}, "notes": ["A learned potential took the relaxation's first steps, and DFT finished it. No distortion of lower symmetry was looked for, except any that an order of spins or orbitals brings, so the crystal may be unstable against one.", "The hull is built from a list of measured and predicted phases of these elements, in the same method. Most of those were relaxed by a learned potential and then loosely by DFT, which in a few left the potential's cell as it was.", "In our tests the cohesive energies of 22 transition metals missed by 0.4 eV per atom on average, and a compound carries its elements' errors in proportion.", "The states at the Fermi level are averaged over about 0.1 eV.", "A label such as Fe1 counts that element's sites, in the structure's order.", "The formation energy is relative to ferromagnetic bcc Fe, α-Ga and diamond Si.", "Our list of phases has no other structure of this formula, so none was compared.", "r²SCAN puts the magnetic metals Cr, Fe and Co too low in energy beside many of their compounds, so one that has been made can seem unstable, most of all where that element is among its competing phases. In our tests, the formation energies of CoSb, Co₂P, Zr₂Co, HfCo₂, FeGe, FeSi and Cr₃Si lay about 0.1 to 0.2 eV per atom above measured ones, but those of Pt's alloys with Cr or Fe (CrPt₃, FePt, FePt₃ and Fe₃Pt) lay about as far below.", "r²SCAN can give a metal moments that are too large, or that the real one lacks, and can choose the wrong order."], "caution": "Some of these results are doubtful; see the notes after them.", "values": {"formation_energy_eV_per_atom": -0.121, "energy_above_hull_meV_per_atom": 46, "cohesive_energy_eV_per_atom": 4.33, "band_gap_eV": 0.0, "states_at_fermi_level_per_eV_per_atom": 0.54, "unenhanced_sommerfeld_coefficient_mJ_per_K2_per_mol_of_atoms": 1.28, "density_g_per_cm3": 7.58, "volume_Å3_per_atom": 12.23, "magnetic_order": "antiferromagnetic", "kind_of_order_is_decided_in_this_method": true, "net_moment_μB_per_formula_unit": 0.0, "dimensions_of_bonding": 3, "is_polar": false, "nearest_neighbours_Å": {"Fe–Fe": 2.56, "Fe–Si": 2.56, "Ga–Ga": 2.57}, "neighbours": {"Fe1": "8 Fe at 2.56 Å and 4 Si at 2.57 Å [cuboctahedron]", "Fe2": "6 Fe (2 at 2.56 and 4 at 2.57 Å), 2 Si at 2.56 Å and 4 Ga (2 at 2.60 and 2 at 2.67 Å) [cuboctahedron]", "Ga": "4 Ga at 2.57 Å and 8 Fe (4 at 2.60 and 4 at 2.67 Å) [cuboctahedron]", "Si": "12 Fe (8 at 2.56 and 4 at 2.57 Å) [cuboctahedron]"}, "shortest_distances_of_other_pairs_Å": {"Si–Si": 3.63, "Ga–Si": 3.76}, "lowest_mixture_of_other_formulas": [{"formula": "Fe3Si", "space_group": "Pm-3n", "share_of_atoms": 0.5, "formation_energy_eV_per_atom": -0.217, "structure_is_from": "our own calculations"}, {"formula": "Fe3Ga4", "space_group": "C2/m", "share_of_atoms": 0.389, "formation_energy_eV_per_atom": -0.113, "structure_is_from": "the Materials Project"}, {"formula": "Fe3Ga", "space_group": "Pm-3m", "share_of_atoms": 0.111, "formation_energy_eV_per_atom": -0.126, "structure_is_from": "the Materials Project"}], "energy_above_that_mixture_meV_per_atom": 46}, "structure": {"cell": {"a": 3.634, "c": 14.821}, "sites": [["Fe", "2a", 0, 0, 0], ["Fe", "8g", 0, 0.5, 0.1213], ["Ga", "4e", 0, 0, 0.2464], ["Si", "2b", 0, 0, 0.5]], "relaxed_in": "r²SCAN", "before_relaxation": {"source": "a calculated one from the Alexandria database", "space_group": "I4/mmm", "cell": {"a": 3.982, "c": 11.443}, "sites": [["Fe", "2a", 0, 0, 0], ["Fe", "8g", 0, 0.5, 0.1176], ["Ga", "4e", 0, 0, 0.2475], ["Si", "2b", 0, 0, 0.5]]}}, "notes_on_the_results": {"notes": ["The crystal's relaxation moved far from the starting structure.", "The Fe₃Si in the mixture lies 15 meV per atom below a measured form, which is in space group Fm-3m (COD 9015475)."]}, "run_times": {"relaxation_and_ground_state": ["The learned potential PET-OMat, first guess at the structure, which DFT may not use (8 atoms): 7 s on 4 vCPUs (Intel Xeon).", "r²SCAN single point, 22 runs: from 6 s (8 atoms, 512 k-points, light settings) to 3.0 min (16 atoms, 256 k-points, spin-polarised, light settings) on 4 vCPUs, summing to 9.6 min.", "r²SCAN relaxation, 7 runs (spin-polarised): from 12 s (8 atoms, 400 k-points, 2 steps) to 3.7 min (16 atoms, 200 k-points, 9 steps) on 4 vCPUs, summing to 11 min.", "r²SCAN relaxation (16 atoms, 200 k-points, spin-polarised, 2 steps): 3 s on one H100 GPU.", "r²SCAN single point with band energies (16 atoms, 484 k-points, bands at 123 k-points, spin-polarised): 1.9 min on 4 vCPUs (Intel Xeon Platinum 8488C).", "Together these used 92 vCPU-minutes and 3 s of an H100."]}}